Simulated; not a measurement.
{"material": "amorphous SiO₂/largely crystalline HfO₂ with an oxide layer of 75% Nb and 25% B", "family": "dipole layers between amorphous silica and largely crystalline hafnia", "design": {"dopant": "Nb", "codopant": "B", "share": 25}, "added_cations_1e14_per_cm2": {"B": 1.81, "Nb": 5.44}, "method": "Learned potentials made this structure. NEP89 quenched the two films, and PET-MAD relaxed them, and then, with every mass set to 25 u, melted the middle of the stack at 5000 K, held it at 3200 K for 4.5 ps, cooled it to 1400 K in 9 ps and then to 100 K, and relaxed it. r²SCAN at 500 eV (PAW, Γ point, dipole correction) then relaxed it for up to 12 steps, towards 0.12 eV/Å. Atoms tagged 0 stayed where the potentials put them, and those tagged 2 moved as one body. The undoped stacks' and crystalline oxides' values were calculated beforehand in the DFT code, with the same PAW files. A threshold shift is the vacuum step of a blank, which is the same stack with a layer of HfO₂, less this stack's.", "check_against_measurements": "This method missed its check: for six elements, differences between mean shifts were 0.32 V off, where 0.25 was allowed and predicting no change gives 0.44. That supports a large change's direction, and not its size. The other quantities are unchecked. No measured shift was compared for B. No measured shift was compared for Nb.", "limits": "There is no silicon channel, gate metal or fixed charge, and the layer was put at the interface by hand. The potentials have no explicit long-range electrostatics. PET-MAD's energies favour large dipoles more than r²SCAN's do, so it probably exaggerates differences between layers. The slab's free faces can set its gap. The melt's height is fixed by an assumed volume for each oxide, which the added thickness mostly repeats.", "note": "This is one small glass. Its step scatters from glass to glass by 0.6 to 1.2 V, depending on the layer, so only the mean of many is a prediction. A state's shares are as the DFT code divides it among the atoms, and another division would give other shares.", "zero_of_the_shifts": "The blank only adds HfO₂ to HfO₂, which should shift nothing, yet its vacuum step lies 0.26 ± 0.05 V from that of the stack with no layer, for an unknown cause. So the zero of these shifts is unsure by about that much, and those from the blank were mostly more negative than the measured ones. This layer's mean shift is negative from the blank and positive from the stack with no layer, so the calculation doesn't show which way it moves a threshold.", "threshold_shift_of_all_cells_V": {"mean": -0.247, "standard_error": 0.063, "cells": 122, "mean_from_the_stack_with_no_layer": 0.011}, "left_out_of_the_mean_because": "the gap was under 0.2 eV", "r2SCAN": {"vacuum_step_hafnia_less_silica_eV": -3.472, "slab_gap_eV": 0.053, "highest_filled_state_shares": {"Si": 0.06, "O": 0.94, "Hf": 0.0, "B": 0.0, "Nb": 0.0}, "lowest_empty_state_shares": {"Si": 0.0, "O": 0.34, "Hf": 0.08, "B": 0.0, "Nb": 0.57}, "threshold_shift_V": 1.451, "largest_force_left_eV_per_angstrom": 0.103, "dopants": {"B": {"effective_coordination_number": 2.88, "oxygen_bond_angstrom": 1.36, "share_of_its_oxygens_on_Si": 0.33, "share_of_its_oxygens_on_Hf": 0.5}, "Nb": {"effective_coordination_number": 4.5, "oxygen_bond_angstrom": 1.902, "share_of_its_oxygens_on_Si": 0.15, "share_of_its_oxygens_on_Hf": 0.7}}, "Si_O_Si_bridges": 44, "oxygens_on_one_Si": 8, "O_O_bonds": 0}, "structure_from_the_learned_potentials": {"cell_angstrom": [10.5, 10.5, 29.0], "elements": "Si O O Si O O Si O O O O O O O O O O O Si Si O Si O O O O Si Si O O Si O O Si Si O Si O Si Si O O O O Si Si O O O O O O O Si Si O O O Si Si Si O O Si O O O Si O O O Si O Hf Hf O Hf O O O Hf O O Hf O O O O O O Hf Hf Hf O O O O Hf O Hf Hf O O Hf Hf O O Hf O Hf Hf O Hf O Hf O Hf O O O O O Hf O O Hf O O O Hf O O O O O O O O O O O Hf O Hf B B O O O O O O O O O Nb O Nb Nb O Nb O O O O O O Nb O Nb", "tags": "11011001011100100110111101100100010001010000011110010010001101101000101011122212211221222112121122221112122112222112111122112212112121122122111211111111111111111111111111", "positions_angstrom": [[2.968, 9.406, 10.763], [3.38, 6.712, 9.606], [6.627, 9.704, 5.235], [9.963, 1.36, 10.742], [7.515, 5.939, 12.257], [6.718, 4.893, 7.429], [4.509, 2.993, 8.142], [5.918, 2.838, 8.9], [7.6, 8.615, 7.527], [0.661, 1.332, 11.82], [5.178, 6.081, 11.37], [7.348, 9.56, 10.245], [5.556, 5.339, 5.092], [1.045, 4.351, 5.753], [4.08, 9.636, 9.624], [8.348, 3.036, 8.092], [1.243, 9.675, 5.366], [7.148, 4.586, 10.138], [1.043, 5.327, 11.785], [0.204, 8.68, 6.143], [3.433, 8.169, 11.722], [7.926, 9.946, 11.723], [3.036, 0.296, 11.588], [0.031, 6.615, 11.971], [4.457, 6.346, 7.212], [8.657, 0.876, 11.576], [3.673, 6.632, 11.187], [7.862, 9.688, 6.312], [9.864, 2.401, 6.056], [1.031, 4.713, 10.309], [4.021, 10.445, 8.252], [7.293, 3.114, 5.644], [2.915, 6.08, 5.119], [0.027, 3.977, 9.218], [3.371, 5.82, 8.274], [4.822, 3.277, 6.563], [7.117, 3.914, 8.673], [10.22, 0.292, 9.543], [1.555, 5.878, 6.008], [6.71, 5.954, 10.832], [3.652, 4.265, 8.692], [3.831, 10.454, 5.131], [1.917, 5.953, 7.59], [3.85, 1.557, 8.341], [6.113, 4.17, 6.09], [1.96, 0.901, 12.633], [7.028, 7.104, 9.753], [0.659, 4.257, 12.961], [6.688, 10.181, 12.757], [1.891, 1.73, 5.984], [5.171, 9.845, 7.27], [9.826, 2.839, 10.193], [8.015, 0.734, 6.801], [0.844, 2.901, 6.489], [9.918, 7.668, 13.047], [9.223, 9.119, 5.634], [2.683, 10.059, 7.416], [0.941, 3.118, 8.102], [0.142, 9.246, 9.294], [7.835, 8.391, 9.18], [2.395, 0.167, 5.93], [2.608, 5.746, 12.011], [8.814, 6.761, 14.025], [8.362, 2.306, 6.622], [1.493, 9.028, 10.185], [4.749, 7.971, 5.213], [0.517, 7.113, 5.751], [4.431, 6.442, 5.597], [9.4, 8.255, 9.634], [0.293, 8.938, 7.75], [9.558, 5.09, 8.65], [5.069, 9.499, 5.671], [7.736, 9.941, 18.949], [2.116, 2.18, 19.666], [5.753, 2.314, 19.543], [3.736, 9.21, 22.089], [4.854, 7.462, 22.377], [6.219, 0.459, 23.85], [5.081, 7.23, 20.256], [3.735, 5.715, 22.089], [4.851, 0.46, 22.375], [8.893, 1.935, 17.292], [3.948, 2.207, 18.838], [7.517, 9.204, 23.478], [3.736, 2.212, 22.087], [10.377, 7.396, 20.124], [8.987, 5.708, 22.089], [6.263, 2.204, 21.891], [8.661, 0.454, 23.9], [5.567, 0.07, 17.878], [6.901, 5.715, 19.977], [2.269, 9.209, 23.482], [9.256, 3.55, 18.542], [3.412, 3.962, 23.901], [2.257, 0.442, 20.477], [0.431, 9.615, 18.716], [8.661, 3.953, 23.899], [4.851, 3.963, 22.375], [8.666, 7.456, 23.906], [7.514, 2.204, 23.476], [2.42, 8.648, 14.53], [0.523, 7.989, 14.15], [2.318, 4.367, 19.762], [2.266, 2.211, 23.477], [1.942, 9.096, 19.9], [0.97, 3.961, 23.851], [8.988, 9.204, 22.088], [9.156, 8.536, 18.55], [3.335, 5.775, 17.459], [10.105, 7.456, 22.381], [10.101, 3.956, 22.376], [1.017, 9.199, 21.898], [7.516, 5.705, 23.478], [5.364, 0.492, 20.35], [5.829, 9.161, 19.468], [3.418, 7.463, 23.908], [0.118, 0.852, 17.196], [7.84, 7.36, 19.652], [3.676, 9.309, 18.873], [10.5, 5.194, 18.132], [6.265, 9.202, 21.894], [6.224, 7.456, 23.851], [6.771, 3.372, 15.857], [5.81, 5.709, 18.267], [6.22, 3.959, 23.849], [2.266, 5.711, 23.481], [0.464, 1.969, 15.509], [1.013, 2.204, 21.893], [6.773, 9.514, 15.602], [7.407, 0.448, 17.004], [6.264, 5.706, 21.893], [2.114, 1.15, 17.719], [1.014, 5.705, 21.895], [10.18, 4.196, 20.338], [1.681, 10.268, 13.71], [3.412, 0.462, 23.9], [8.986, 2.203, 22.085], [0.212, 2.115, 18.893], [0.975, 7.455, 23.856], [0.97, 0.461, 23.851], [5.067, 4.185, 20.253], [3.877, 5.694, 19.36], [9.217, 9.935, 16.86], [10.102, 0.455, 22.376], [5.845, 6.806, 17.335], [7.929, 5.775, 13.5], [2.605, 9.359, 16.372], [2.467, 2.228, 13.432], [4.357, 9.208, 14.102], [5.092, 4.008, 15.218], [7.644, 3.847, 19.682], [7.757, 4.823, 14.477], [4.405, 0.808, 15.683], [2.358, 6.984, 19.782], [9.214, 7.256, 16.991], [5.739, 10.359, 14.41], [6.963, 1.541, 15.176], [1.314, 3.301, 14.503], [3.682, 0.155, 17.268], [8.988, 8.83, 12.388], [0.787, 5.685, 19.75], [5.622, 6.458, 16.042], [0.137, 4.923, 15.436], [3.124, 6.693, 14.635], [8.204, 4.528, 16.949], [2.584, 4.018, 15.552], [6.487, 2.452, 17.663], [9.168, 5.784, 15.864], [6.016, 8.035, 17.773], [3.934, 5.481, 15.713]]}, "structure_after_r2SCAN": {"cell_angstrom": [10.5, 10.5, 29.0], "elements": "Si O O Si O O Si O O O O O O O O O O O Si Si O Si O O O O Si Si O O Si O O Si Si O Si O Si Si O O O O Si Si O O O O O O O Si Si O O O Si Si Si O O Si O O O Si O O O Si O Hf Hf O Hf O O O Hf O O Hf O O O O O O Hf Hf Hf O O O O Hf O Hf Hf O O Hf Hf O O Hf O Hf Hf O Hf O Hf O Hf O O O O O Hf O O Hf O O O Hf O O O O O O O O O O O Hf O Hf B B O O O O O O O O O Nb O Nb Nb O Nb O O O O O O Nb O Nb", "tags": "11011001011100100110111101100100010001010000011110010010001101101000101011122212211221222112121122221112122112222112111122112212112121122122111211111111111111111111111111", "positions_angstrom": [[2.927, 9.454, 10.746], [3.412, 6.744, 9.605], [6.627, 9.704, 5.235], [10.019, 1.448, 10.696], [7.59, 6.078, 12.179], [6.718, 4.893, 7.429], [4.509, 2.993, 8.142], [5.911, 2.845, 8.911], [7.6, 8.615, 7.527], [0.576, 1.284, 11.922], [5.205, 6.185, 11.405], [7.314, 9.614, 10.165], [5.556, 5.339, 5.092], [1.045, 4.351, 5.753], [4.065, 9.649, 9.637], [8.348, 3.036, 8.092], [1.243, 9.675, 5.366], [7.098, 4.612, 10.141], [1.063, 5.424, 11.636], [0.204, 8.68, 6.143], [3.383, 8.232, 11.764], [7.984, 10.069, 11.57], [2.97, 0.343, 11.572], [0.058, 6.724, 11.701], [4.457, 6.346, 7.212], [8.625, 1.022, 11.393], [3.69, 6.688, 11.184], [7.862, 9.688, 6.312], [9.864, 2.401, 6.056], [1.167, 4.739, 10.215], [4.021, 10.445, 8.252], [7.293, 3.114, 5.644], [2.915, 6.08, 5.119], [0.051, 4.075, 9.16], [3.371, 5.82, 8.274], [4.822, 3.277, 6.563], [7.117, 3.914, 8.673], [10.323, 0.363, 9.52], [1.555, 5.878, 6.008], [6.716, 6.008, 10.795], [3.652, 4.265, 8.692], [3.831, 10.454, 5.131], [1.917, 5.953, 7.59], [3.85, 1.557, 8.341], [6.113, 4.17, 6.09], [1.971, 1.035, 12.647], [7.008, 7.144, 9.711], [0.585, 4.45, 12.873], [6.821, 10.328, 12.669], [1.891, 1.73, 5.984], [5.171, 9.845, 7.27], [9.935, 2.939, 10.21], [8.015, 0.734, 6.801], [0.844, 2.901, 6.489], [10.057, 7.824, 12.772], [9.223, 9.119, 5.634], [2.683, 10.059, 7.416], [0.941, 3.118, 8.102], [0.143, 9.291, 9.275], [7.828, 8.417, 9.147], [2.395, 0.167, 5.93], [2.617, 5.808, 11.999], [9.011, 6.952, 13.839], [8.362, 2.306, 6.622], [1.469, 9.021, 10.197], [4.749, 7.971, 5.213], [0.517, 7.113, 5.751], [4.431, 6.442, 5.597], [9.383, 8.338, 9.633], [0.293, 8.938, 7.75], [9.562, 5.169, 8.672], [5.069, 9.499, 5.671], [7.804, 10.132, 18.8], [2.331, 2.564, 19.545], [5.906, 2.744, 19.441], [3.959, 9.633, 22.03], [5.076, 7.884, 22.318], [6.441, 0.882, 23.791], [5.304, 7.618, 20.187], [3.957, 6.138, 22.03], [5.074, 0.883, 22.316], [9.018, 2.238, 17.338], [4.098, 2.839, 18.781], [7.74, 9.627, 23.419], [3.959, 2.635, 22.028], [10.661, 7.903, 20.064], [9.209, 6.13, 22.03], [6.485, 2.627, 21.832], [8.884, 0.877, 23.841], [5.607, 0.349, 17.686], [7.077, 6.024, 19.881], [2.491, 9.632, 23.423], [9.455, 3.942, 18.455], [3.635, 4.385, 23.842], [2.379, 0.815, 20.341], [0.542, 10.025, 18.59], [8.884, 4.376, 23.84], [5.074, 4.386, 22.316], [8.888, 7.879, 23.847], [7.736, 2.627, 23.417], [2.673, 8.74, 14.207], [0.777, 8.161, 13.74], [2.472, 4.774, 19.75], [2.488, 2.634, 23.418], [2.006, 9.449, 19.803], [1.192, 4.384, 23.792], [9.21, 9.627, 22.03], [9.325, 8.854, 18.351], [3.494, 6.037, 17.374], [10.328, 7.879, 22.322], [10.324, 4.379, 22.317], [1.239, 9.622, 21.839], [7.739, 6.128, 23.419], [5.511, 0.917, 20.233], [5.819, 9.542, 19.305], [3.64, 7.886, 23.849], [0.269, 1.212, 17.08], [8.246, 7.415, 19.345], [3.753, 9.61, 18.783], [10.691, 5.618, 18.078], [6.487, 9.625, 21.835], [6.447, 7.879, 23.792], [6.982, 3.632, 15.76], [5.956, 5.993, 18.205], [6.442, 4.382, 23.79], [2.488, 6.134, 23.422], [0.517, 2.305, 15.388], [1.235, 2.627, 21.834], [6.93, 9.764, 15.553], [7.52, 0.743, 16.914], [6.486, 6.129, 21.834], [2.357, 1.315, 17.526], [1.236, 6.128, 21.836], [10.327, 4.597, 20.271], [1.92, 10.547, 13.899], [3.634, 0.885, 23.841], [9.208, 2.626, 22.026], [0.532, 2.62, 18.639], [1.197, 7.878, 23.798], [1.193, 0.884, 23.792], [5.272, 4.614, 20.235], [4.043, 6.05, 19.275], [9.36, 10.298, 16.737], [10.324, 0.878, 22.317], [5.98, 7.066, 17.248], [8.093, 5.961, 13.382], [2.888, 9.258, 16.161], [2.48, 2.471, 13.239], [4.623, 9.303, 13.936], [5.28, 4.208, 15.166], [7.791, 4.141, 19.575], [7.948, 5.049, 14.4], [4.488, 0.971, 15.422], [2.557, 7.362, 19.684], [9.46, 7.621, 16.753], [5.91, 10.538, 14.295], [7.125, 1.788, 15.102], [1.419, 3.572, 14.353], [3.766, 0.201, 16.955], [9.094, 9.006, 12.225], [0.965, 6.089, 19.688], [5.798, 6.67, 15.968], [0.343, 5.251, 15.371], [3.367, 6.803, 14.457], [8.406, 4.839, 16.865], [2.746, 4.229, 15.402], [6.603, 2.725, 17.56], [9.35, 6.091, 15.726], [6.091, 8.305, 17.698], [4.099, 5.657, 15.638]]}, "run_times": ["melt and quench of 2 cells with the learned potential PET-MAD, 64 runs (170 atoms): 2,084 to 5,626 s each on 4 vCPUs (AMD EPYC, Intel Xeon).", "r²SCAN relaxation, 126 runs (170 atoms): 123 to 1,141 s each on 16 vCPUs (AMD EPYC, Intel Xeon).", "HSE06 single point, 4 runs (170 atoms): 560 to 1,243 s each on 16 vCPUs (Intel Xeon)."]}